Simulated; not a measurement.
{"formula": "Mg2CdZnO4", "space_group": "I-42m", "property": "band gap under pressure", "method": {"name": "r²SCAN, from cells of slightly less and more volume with the shape and atoms relaxed, at 0 K", "program": "dft", "known_error": "In our tests of r²SCAN on nine mostly stiff crystals without moments, the gap's dE/d ln V was on average 1.0 eV from the measured one and its dE/dP 7 meV per GPa, though a soft crystal's error per GPa can be many times that."}, "notes": ["The remaining notes are on the crystal's structure and ground state.", "The gap of an oxide of Zn, Cd, In or tetravalent Sn in r²SCAN is often half the real one."], "structure": {"cell": {"a": 4.707, "c": 9.241}, "sites": [["Mg", "4d", 0, 0.5, 0.25], ["Cd", "2a", 0, 0, 0], ["Zn", "2b", 0, 0, 0.5], ["O", "8i", 0.2304, 0.2304, 0.3649]], "relaxed_in": "r²SCAN", "starting_structure": "a calculated one from the Alexandria database"}, "values": {"gap_slope_with_pressure_meV_per_GPa": 16.6, "gap_slope_with_log_volume_eV": -2.09, "least_direct_gap_slope_with_log_volume_eV": -2.09, "hydrostatic_bulk_modulus_GPa": 125}, "ground_state": {"method": "r²SCAN", "program": "dft", "energy_above_hull_meV_per_atom": 99, "band_gap_eV": 1.91, "magnetic_order": "none"}, "notes_on_the_results": {"notes": ["With 2% less and more volume (steps of 0.02 in ln V), and the shape and atoms relaxed, the pressure changes by +2.61 and −2.40 GPa, which is a bulk modulus of 125 GPa. Each 1% of volume changes a by 0.29% and c by 0.42%.", "The r²SCAN gap changes by +42 meV when squeezed and by −42 meV when stretched, so dE/d ln V is −2.09 eV and dE/dP is 16.6 meV per GPa.", "The gap stays direct, so the least direct gap has nearly the same slope."]}, "run_times": {"this_property": ["r²SCAN relaxation in a fixed cell, 7 runs (8 atoms, 400 k-points): from 15 s (1 step) to 25 s (3 steps) on 4 vCPUs (AMD EPYC), summing to 2.3 min.", "r²SCAN single point with band energies, 3 runs (8 atoms, 5×5×5 k-mesh, bands at 39 k-points): 8 to 10 s each on 4 vCPUs (AMD EPYC), summing to 28 s.", "Together these used 11 vCPU-minutes."]}}